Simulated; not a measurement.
{"formula": "CaLaCrSnO6", "space_group": "Pc", "property": "a calculation that gave no result", "of": {"calculation": "magnetocrystalline anisotropy", "settings": {"functional": "r2SCAN", "self-consistent": false}}, "method": {"name": "magnetocrystalline anisotropy, for the crystal as relaxed in r²SCAN+U (U = 1 eV on Cr)", "program": "dft"}, "notes": ["The remaining notes are on the crystal's structure and ground state.", "In our tests on oxides, the gap in r²SCAN with a U missed measured ones by 0.5 eV on average, and was about as often too wide as too narrow.", "r²SCAN+U can choose the wrong magnetic order, or give one to a crystal that really has none."], "structure": {"cell": {"a": 5.531, "b": 5.615, "c": 9.597, "beta": 124.97}, "sites": [["Ca", "2a", 0, 0.2024, 0], ["La", "2a", 0.4782, 0.287, 0.4991], ["Cr", "2a", 0.2375, 0.2501, 0.7501], ["Sn", "2a", 0.7362, 0.2501, 0.2484], ["O", "2a", 0.0748, 0.035, 0.294], ["O", "2a", 0.3906, 0.4597, 0.2013], ["O", "2a", 0.4785, 0.0417, 0.7052], ["O", "2a", 0.5758, 0.2722, 0.9956], ["O", "2a", 0.909, 0.2225, 0.5031], ["O", "2a", 0.9938, 0.4536, 0.7973]], "relaxed_in": "r²SCAN+U (U = 1 eV on Cr)", "starting_structure": "a calculated one from the Alexandria database"}, "ground_state": {"method": "r²SCAN+U", "program": "dft", "energy_above_hull_meV_per_atom": 33, "magnetic_order": "ferromagnetic"}, "notes_on_the_results": {"notes": ["The anisotropy is not settled, since second variation comes out unstable, and self-consistent runs alone aren't made for an order of so low a symmetry. The finest k-mesh has 32 points, with a smearing of 0.05 eV. An unstable response may be the method's fault, or the calculated collinear order may be no minimum.", "The remaining notes are on the crystal's structure and ground state.", "The gap depends on the magnetic order: on the k-points of the final runs in r²SCAN+U, an order with opposed spins at +1.3 meV per Cr has a gap about 0.3 eV wider than the given order's."]}, "run_times": {"this_calculation": ["r²SCAN single point with force-theorem magnetic anisotropy, stopped by an error, 3 runs (20 atoms, 32 k-points, spin-polarised): 49 s to 2.4 min each on 16 vCPUs, summing to 4.2 min.", "r²SCAN single point (20 atoms, 32 k-points, spin-polarised): 56 s on 4 vCPUs (AMD EPYC).", "pymatgen, Ewald sums of magnetic dipoles: 1 s on 4 vCPUs (AMD EPYC).", "Together these used 70 vCPU-minutes."]}}